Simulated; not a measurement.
{"formula": "BaZr(BO3)2", "space_group": "R-3", "property": "point defect", "of": {"defect": "N on O's site"}, "method": {"name": "r²SCAN supercell at one k-point, searched from several starting structures in PBEsol, relaxed in VASP, given its energies by single points in our DFT code, corrected for its size, and set against HSE06's band edges", "program": "VASP 6.6.1 for the supercells' structures, with our DFT code for their energies, our DFT code for the band edges and the permittivity, and pydefect 0.10.1 for the correction", "known_error": "Twenty-four acceptors' levels were 0.26 eV from measured ones on average, and mostly too deep; formation energies were 0.5 eV off for Schottky and Frenkel pairs, nearly all in halides, and a like calculation of neutral oxygen vacancies was 0.8 eV off. All those tests but the oxygen vacancies' had VASP's energies for the supercells, and not our DFT code's. The cells weren't relaxed again in our DFT code, which would usually change the energies only slightly. A capture's relaxation and emission peak are more sensitive to that."}, "notes": ["Charges from +1 to −1 were calculated, in a supercell of 60 atoms whose images lie 9.7 Å apart. There, at one mean-value k-point, away from Γ, VASP relaxed eleven defect structures with PBEsol, and then, with r²SCAN, the best at each charge that the defect held. A relaxation stops, often at its first step in the second functional, once it is predicted to gain under 4 meV more in the first or 8 meV in the second, and that gain is counted. One that runs out of steps may have up to 50 meV left. The size correction (after Kumagai and Oba) uses a static permittivity of 13.1 to 14.2 by axis.", "Each charge's spin was chosen at a k-point that splits degenerate levels, and in PBEsol unless another came close there, so a higher one may be the true one. Only the nearest neighbours are listed, so longer bonds may be left out. HSE06 often makes so wide a gap too narrow, by a few tenths of an eV or, in the widest, by over 2 eV, so levels may lie further from one edge or both than is given, and one just inside the true gap may be missed. The edges' error also passes into the formation energies of charged states, and of those with a shallow or localised carrier.", "The remaining notes are on the crystal's structure and ground state.", "The gap in r²SCAN is typically 20 to 30% too narrow, by our tests."], "caution": "Some of these results are doubtful; see the notes after them.", "structure": {"cell": {"a": 5.182, "c": 16.957}, "sites": [["Ba", "3a", 0, 0, 0], ["Zr", "3b", 0, 0, 0.5], ["B", "6c", 0, 0, 0.2384], ["O", "18f", 0.0345, 0.4619, 0.9066]], "relaxed_in": "r²SCAN", "starting_structure": "a calculated one from the Alexandria database"}, "values": {"host_band_gap_eV": 6.05, "stable_charges": [1, 0, -1], "transition_levels": [{"charges": "+1/0", "above_valence_band_eV": null, "below_conduction_band_eV": null}, {"charges": "0/-1", "above_valence_band_eV": 2.44, "below_conduction_band_eV": 3.61}], "formation_energy_with_fermi_level_at_valence_band_top_eV": {"+1": null, "0": 2.68, "-1": 5.12}, "formation_energy_with_fermi_level_in_mid_gap_eV": 2.09, "growth_for_these_energies": {"favours_the_defect": "most", "chemical_potentials_from_elements_at_0_K_eV": {"N": -1.03, "O": -3.45}, "in_equilibrium_with": ["N₂ gas at 1000 K and 1 bar", "solid BN from the Materials Project", "solid BaZrO₃ from the Materials Project"]}, "unpaired_electrons": {"+1": null, "0": 1, "-1": 0}, "capture_of_a_carrier": {"charge_before": 0, "captures": "electron", "zero_phonon_line_eV": 3.61, "relaxation_energy_eV": 1.41, "mean_phonon_energy_meV": 76, "huang_rhys_factor": 18.4, "classical_barrier_to_nonradiative_capture_eV": 0.86, "emission_peak_if_radiative_eV": 2.21, "emission_width_at_300_K_eV": 0.81}}, "ground_state": {"method": "r²SCAN", "program": "our DFT code", "energy_above_hull_meV_per_atom": 0, "magnetic_order": "none"}, "notes_on_the_results": {"notes": ["Aligned by the mean electrostatic potential, HSE06's valence-band top lies 0.81 eV below r²SCAN's, and its conduction-band bottom 0.36 eV above r²SCAN's, whose gap is 4.88 eV with the supercell's settings. Unless it is said below, a deep level stays put while those edges move, so its depth changes by that edge's shift.", "The formation energies and levels are from single points in our DFT code with r²SCAN, at the same k-point, on the structures that VASP relaxed: the perfect cell's and the defect's at charges of +1, 0 and −1. The elements' energies are our DFT code's too, as the chemical potentials are. The structures, the spins, the orbitals that decide which states count and the relaxation that follows a capture are VASP's. So are r²SCAN's own gap and band edges above, and the energy by which the perfect crystal traps a carrier, which therefore compares only roughly with the energies here.", "At a charge of −1, it has 1 B at 1.40 Å and 1 Zr at 1.99 Å, where O had 1 B at 1.37 Å and 1 Zr at 2.09 Å. At a charge of 0, with one unpaired electron and 75% of the atoms' spin on one N, it has 1 B at 1.42 Å and 1 Zr at 2.18 Å, where O had 1 B at 1.37 Å and 1 Zr at 2.09 Å. At a charge of +1, with two unpaired electrons and 72% of the atoms' spin on one N, it has 1 B at 1.49 Å and 1 Zr at 2.30 Å, where O had 1 B at 1.37 Å and 1 Zr at 2.09 Å.", "At a charge of 0 the defect can capture an electron from the conduction-band bottom, which frees 3.61 eV. The atoms then move, by 4.1 amu^½ Å in mass-weighted distance, and give 1.41 eV to phonons, so the emission peaks at 2.21 eV. Of that relaxation, 0.49 eV is the correction for the cell's size, mostly for the ions' polarisation beyond it. The motion and its forces are only those within the cell. By the forces that set off that motion, the phonons' mean energy is 76 meV, and so the Huang–Rhys factor is 18. That makes the band 0.77 eV wide at half its height in the cold, and 0.81 eV at 300 K. The two states' parabolas cross 0.86 eV up, which is the classical barrier to capture without light. Any error in HSE06's gap passes into these energies. Stiff modes rule the phonons' mean energy, so the Huang–Rhys factor is a lower bound. The electron is taken from its band's edge, though by this method it first traps itself in this crystal, by 0.72 eV, which would lower the zero-phonon line by as much. In our tests in GaN, this method's emission peaks were 0.15 to 0.9 eV too low.", "N₂ and O₂ are taken as no richer than at 1000 K and 1 bar, and all else is at 0 K. With the Fermi level less than 0.94 eV below the conduction-band bottom its energy is below zero, so it would form until it had pushed the Fermi level back.", "Another form of this crystal is 1 meV per atom lower, so this one may be unstable to a distortion that this supercell can't hold.", "With two or more holes, this defect may have a lower structure than the search found, since the atoms around it can then bond or move in more ways than were tried. So the values that this is likeliest to change aren't given, and the others are for the structures that were found."]}, "run_times": {"this_property": ["Our DFT code, r²SCAN single point (10 atoms, 81 k-points): 5 s on 4 vCPUs (Intel Xeon).", "Our DFT code, HSE06 single point with band energies (10 atoms, 50 k-points, bands at 1 k-point): 13 s on 16 vCPUs (Intel Xeon).", "Our DFT code, r²SCAN single point with band energies (10 atoms, 196 k-points, bands at 4 k-points): 8 s on 4 vCPUs (Intel Xeon).", "Our DFT code, r²SCAN DFPT Γ-point phonons, permittivity and Born charges with their ground state (10 atoms, 81 k-points, further k-points of its own for the field's response): 11 s on 16 vCPUs (AMD EPYC).", "pydefect, finite-size charge corrections, 12 runs: 1 to 3 s each on 4 vCPUs (AMD EPYC), summing to 27 s.", "Our DFT code, r²SCAN single point, 4 runs (60 atoms, 1 k-point): from 11 s (charged cell) to 29 s on 4 vCPUs (Intel Xeon), summing to 83 s.", "Its runs, timed or not, include those on the perfect crystal, and any on an element, but not those behind its hull of competing phases."]}}